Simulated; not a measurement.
{"formula": "CsLiBr2", "space_group": "P4/nmm", "property": "phonon spectrum", "method": {"name": "harmonic phonons by finite displacements in r²SCAN+rVV10", "program": "The DFT code for the forces and phonopy 4.13 for the interpolation, with our own scripts for the force constants and sums", "known_error": "In our tests of r²SCAN on insulators without moments, the highest optical frequency at Γ, without any longitudinal shift, was typically 1.3% from the measured one (91 crystals) and the entropy at 298 K 1.2% (62), with nine in ten within about 6 and 4%, but one soft polar mode was 30% too low."}, "notes": ["The force constants are from frozen waves at 10 distinct wavevectors, on a superlattice that is at least 20 Å across.", "The LO–TO splitting is from Born charges and ε∞ found by perturbation theory with r²SCAN.", "The optical frequencies at Γ are without the shift of the longitudinal modes.", "The sums over the modes are given whether or not the crystal survives to each temperature, and leave out anharmonicity and thermal expansion.", "An instability between the calculated wavevectors could be missed, as could a weak one to a uniform strain.", "The Debye temperature is that of a Debye spectrum with the same mean frequency, and can lie far from the usual one, which rests on the sound waves.", "The dispersion's lines are in the reciprocal axes of the conventional cell, and run from Γ up to the wave that doubles the primitive cell. A point with * is interpolated, which is least sure for the lowest branches, and can make a real mode imaginary. At ζ = 0 the longitudinal modes have their shift for that direction.", "The remaining notes are on the crystal's structure and ground state.", "The gap of a halide in r²SCAN+rVV10 is typically 25 to 35% too narrow, by our tests."], "structure": {"origin_choice": 2, "cell": {"a": 5.135, "c": 9.798}, "sites": [["Cs", "2c", 0.25, 0.25, 0.2982], ["Li", "2c", 0.25, 0.25, 0.9157], ["Br", "2a", 0.75, 0.25, 0], ["Br", "2c", 0.25, 0.25, 0.6627]], "relaxed_in": "r²SCAN+rVV10", "starting_structure": "a calculated one from the Materials Project"}, "values": {"has_imaginary_modes": false, "highest_frequency_cm-1": 374, "optical_frequencies_at_gamma_cm-1": [29, 29, 50, 50, 53, 60, 69, 79, 79, 80, 80, 90, 106, 117, 117, 197, 197, 200, 200, 344, 359], "highest_longitudinal_frequency_at_gamma_cm-1": 374, "frequencies_at_zone_boundary_cm-1": {"Z": [12, 12, 25, 25, 48, 50, 50, 52, 53, 69, 79, 79, 80, 80, 101, 103, 117, 117, 197, 197, 200, 200, 361, 373], "M": [31, 31, 39, 39, 43, 43, 46, 46, 60, 60, 81, 81, 83, 83, 90, 90, 136, 136, 196, 196, 305, 305, 336, 336], "A": [35, 35, 39, 39, 40, 40, 52, 52, 60, 60, 80, 80, 84, 84, 85, 85, 136, 136, 196, 196, 305, 305, 338, 338], "X": [38, 38, 52, 52, 60, 60, 64, 64, 68, 68, 78, 78, 95, 95, 96, 96, 109, 109, 198, 198, 254, 254, 340, 340], "R": [50, 50, 52, 52, 52, 52, 66, 66, 68, 68, 80, 80, 90, 90, 96, 96, 109, 109, 199, 199, 253, 253, 343, 343]}, "dispersion_cm-1": {"(ζ, 0, 0)": {"ζ = 0": [0, 0, 0, 29, 29, 50, 52, 53, 60, 69, 79, 80, 80, 90, 90, 106, 117, 117, 197, 200, 200, 265, 344, 359], "ζ = 1/8*": [9, 19, 22, 32, 35, 54, 54, 57, 59, 68, 78, 79, 79, 90, 91, 106, 116, 119, 197, 199, 205, 266, 343, 357], "ζ = 1/4*": [20, 35, 39, 40, 47, 55, 57, 66, 68, 70, 76, 76, 78, 90, 92, 104, 112, 121, 198, 198, 219, 267, 341, 352], "ζ = 3/8*": [30, 44, 46, 48, 57, 57, 59, 67, 70, 71, 76, 81, 83, 89, 98, 100, 105, 118, 198, 199, 237, 264, 340, 345], "ζ = 1/2": [38, 38, 52, 52, 60, 60, 64, 64, 68, 68, 78, 78, 95, 95, 96, 96, 109, 109, 198, 198, 254, 254, 340, 340]}, "(ζ, ζ, 0)": {"ζ = 0": [0, 0, 0, 29, 29, 50, 52, 53, 60, 69, 79, 80, 80, 90, 90, 106, 117, 117, 197, 200, 200, 265, 344, 359], "ζ = 1/8*": [9, 13, 31, 37, 42, 50, 55, 57, 68, 69, 77, 80, 80, 87, 91, 105, 115, 120, 195, 199, 210, 271, 342, 356], "ζ = 1/4": [18, 27, 37, 48, 51, 57, 57, 60, 64, 73, 77, 80, 81, 87, 99, 100, 106, 127, 195, 198, 243, 284, 338, 349], "ζ = 3/8*": [26, 38, 41, 44, 46, 47, 53, 59, 61, 65, 77, 80, 81, 83, 90, 94, 128, 133, 196, 196, 284, 298, 336, 341], "ζ = 1/2": [31, 31, 39, 39, 43, 43, 46, 46, 60, 60, 81, 81, 83, 83, 90, 90, 136, 136, 196, 196, 305, 305, 336, 336]}, "(0, 0, ζ)": {"ζ = 0": [0, 0, 0, 29, 29, 50, 50, 53, 60, 79, 79, 80, 80, 85, 90, 109, 117, 117, 197, 197, 200, 200, 359, 374], "ζ = 1/8*": [4, 4, 13, 28, 28, 50, 50, 53, 61, 79, 79, 80, 80, 81, 94, 109, 117, 117, 196, 196, 200, 200, 359, 374], "ζ = 1/4*": [8, 8, 26, 27, 27, 50, 50, 53, 62, 73, 79, 79, 80, 80, 97, 107, 117, 117, 196, 196, 200, 200, 360, 373], "ζ = 3/8*": [11, 11, 26, 26, 39, 50, 50, 53, 59, 69, 79, 79, 80, 80, 100, 105, 117, 117, 197, 197, 200, 200, 360, 373], "ζ = 1/2": [12, 12, 25, 25, 48, 50, 50, 52, 53, 69, 79, 79, 80, 80, 101, 103, 117, 117, 197, 197, 200, 200, 361, 373]}}, "density_of_states": {"bin_width_cm-1": 20, "percent_of_modes": [1, 8, 22, 18, 15, 6, 4, 0, 0, 8, 1, 1, 2, 3, 2, 0, 2, 6, 0]}, "mean_frequency_cm-1": 119, "mean_frequency_by_element_cm-1": {"Cs": 55, "Li": 260, "Br": 81}, "debye_temperature_of_the_mean_frequency_K": 229, "widest_gap_cm-1": 58, "branch_groups": [{"branches": 18, "range_cm-1": [0, 136], "kinetic_energy_percent": {"Br": 66, "Cs": 33}}, {"branches": 4, "range_cm-1": [194, 305], "kinetic_energy_percent": {"Li": 96}}, {"branches": 2, "range_cm-1": [336, 374], "kinetic_energy_percent": {"Li": 96}}], "zero_point_energy_meV_per_atom": 22.2, "vibrational_free_energy_meV_per_atom": {"50 K": 20, "100 K": 12, "200 K": -19, "298 K": -61, "600 K": -234, "1000 K": -524}, "vibrational_entropy_J_per_K_mol_atoms": {"50 K": 10.3, "100 K": 21.8, "200 K": 36.5, "298 K": 45.9, "600 K": 62.9, "1000 K": 75.6}, "isochoric_heat_capacity_J_per_K_mol_atoms": {"50 K": 13.7, "100 K": 19.3, "200 K": 22.9, "298 K": 23.9, "600 K": 24.7, "1000 K": 24.8}, "isochoric_specific_heat_at_298_K_J_per_g_K": 0.319, "mean_on_site_force_constant_N_per_m": {"Cs": 27, "Li": 30, "Br": 37}, "rms_displacement_along_one_axis_at_298_K_Å": {"Cs": 0.171, "Li": 0.183, "Br": 0.17}, "rms_displacement_along_one_axis_at_0_K_Å": {"Cs": 0.051, "Li": 0.103, "Br": 0.057}, "rms_displacement_by_axis_at_298_K_Å": {"Cs": {"c": 0.16, "perpendicular to c": 0.177}, "Li": {"c": 0.159, "perpendicular to c": 0.194}, "Br": {"c": 0.168, "perpendicular to c": 0.171}}}, "ground_state": {"method": "r²SCAN+rVV10", "program": "dft", "energy_above_hull_meV_per_atom": 1, "magnetic_order": "none"}, "notes_on_the_results": {"notes": ["The zone's boundary is listed only where a wave doubles the cell. The softest mode there has 55% of its kinetic energy on Br and 42% on Cs, and moves the atoms mostly perpendicular to c."]}, "run_times": {"this_property": ["r²SCAN+rVV10 single point (8 atoms, 128 k-points): 13 s on 4 vCPUs (AMD EPYC).", "r²SCAN+rVV10 single point, 46 runs: from 6 s (8 atoms, 128 k-points) to 26 s (32 atoms, 32 k-points) on 16 vCPUs, summing to 13 min.", "r²SCAN DFPT permittivity and Born charges with their ground state (8 atoms, 75 k-points, further k-points of its own for the field's response): 12 s on 16 vCPUs (AMD EPYC).", "phonopy, phonon spectrum and thermal properties from given force constants (8 atoms): 2 s on 4 vCPUs (AMD EPYC).", "phonopy, phonon density of states from given force constants (8 atoms): 1 s on 4 vCPUs (AMD EPYC).", "phonopy, phonon dispersion from given force constants (8 atoms): 1 s on 4 vCPUs (AMD EPYC).", "Together these used 3.5 vCPU-hours."]}}